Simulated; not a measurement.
{"what": "The passage of one Li atom through monolayer 1H-WS₂ with two neighbouring S vacancies in the upper face.", "series": ["Metals through monolayer 1H-WS₂ with two neighbouring S vacancies in the upper face (the metal changes)", "Li through openings in monolayer 1H-WS₂ (the opening changes)"], "method": "Plane-wave PAW DFT in our DFT code, with a smooth cutoff about 330 eV, Gaussian smearing of 0.01 eV, a dipole correction and a search for lower electronic states at each minimum and top. Structures, and every value that names no other method, are from r²SCAN+rVV10 on Γ alone, at its own lattice constant. The values of HSE06+rVV10, rev-vdW-DF2, RPBE are single points at those structures, and not their own minima or saddles. HSE06's rVV10 has our DFT code's own fitted damping. RPBE has no dispersion. Each value under energies includes the change that r²SCAN+rVV10 gave on a Γ-centred 3×3 k-mesh. The periodic cell is neutral, with one guest, and the sheet free-standing, with no substrate, metal film or field. Energies are static, with no zero-point or thermal terms, and with collinear spin and no spin–orbit coupling.", "search": "The learned potential PET-MAD-S 1.6 proposed the structures: it dropped the atom on up to ten spots of each face (or of one, where they're alike) and put it at 16 random places in the sheet, all within 2.3 Å of the defect's middle, and relaxed 14 ways through, of which 3 had their minima relaxed in DFT. The minima and tops given here were then relaxed in r²SCAN+rVV10, with every atom free and the cell fixed, the tops by a climbing elastic band. The atom was also dropped into the widest channel in r²SCAN+rVV10 itself. The path is the lowest over all those hops, which may be joined through copies by symmetry. Hops that looked far lower than the highest weren't climbed. No path was tried on which the atom stays behind in place of one of the sheet's, so a lower route may exist. The landings and the path were chosen on the coarser k-mesh. In choosing the deepest minimum, one more within 0.15 eV of the lowest was also compared on the finer one.", "lab_check": "The barriers are unchecked, as we found no measured one for a metal's passage through a known opening. Against related measurements, mostly on supported sheets or bulk crystals, r²SCAN+rVV10 missed two of our marks. Taking a top under the free atom's energy plus 0.3 eV as passable, it gave 4 of 5 reported outcomes (3 of them inferred with DFT's help), but not the only one that was blocked, Au at bilayer silica. For K on graphene it gave a binding 46% (0.46 eV) stronger, and a height just over 7% lower, than those on graphite, against marks of 25% and 7%. It met our marks on 6 bond lengths in graphene's holes (1.2% off on average; 4 are EXAFS fits of N-doped carbon powders) and on adatoms' sites and magnetism (5 of 6 right, but not Co's site).", "known_errors": "The search can miss a lower path or minimum. A second one, with other random starts and twice the effort, moved 5 of 58 random cases' barriers by over 0.1 eV: one down by 0.4 eV (53%), and four up by 8 to 14%. Another learned potential led DFT to a barrier over 0.1 eV lower in 2 of 27 (by 4 to 5%), and to such a deeper minimum in 1 of 28 (by 7% of its binding). Cells about twice as large moved 10 barriers by 0.05 eV on average (1.5% of their mean, but 45% of the smallest), and their binding energies by up to 7%, though the cases that depend most on the k-mesh weren't among them. In 4 cases VASP, on the same structures, differed by up to 0.02 eV in the barrier (at most 8%) and up to 0.13 eV in the binding energy (29% of that one).", "definitions": "A minimum counts if the guest has pulled none of the sheet's atoms from its place and lies within 3.1 Å of the defect's axis, or else only where no other was found. A landing is the lowest such one that an atom dropped from that side relaxed into, which can lie within the sheet, or at which the proposed paths stopped at over 2.1 Å from the middle on that side, if the way from there has the same top. A barrier is the path's top over that landing, so it leaves out the energy to get away again afterwards. The binding energy is the free atom's and the empty sheet's, less that of the deepest minimum that counts, which needn't lie on the path. A height is over the sheet's middle plane, as that lies about the atom. The solid metal is bcc Li.", "empty_sheet": {"cell": "W27S52", "unstrained_lattice_constant_A": 3.17, "faces_are_alike": false, "widest_straight_channel_radius_to_the_nuclei_A": 1.66, "cell_moment_muB": {"r²SCAN+rVV10": 0.0, "HSE06+rVV10": 0.0, "rev-vdW-DF2": 0.0, "RPBE": 0.0}, "highest_filled_and_lowest_empty_level_from_the_upper_vacuum_eV": {"r²SCAN+rVV10": [-5.89, -4.6], "HSE06+rVV10": [-6.15, -4.44]}, "about": "This is the lowest form that was found from starts near the plain cut. One whose atoms have hopped to other sites could be lower.", "largest_move_as_the_opening_relaxed_A": 0.27}, "free_atom_moment_muB": {"r²SCAN+rVV10": 1.0, "HSE06+rVV10": 1.0, "rev-vdW-DF2": 1.0, "RPBE": 1.0}, "energies": {"barrier_from_above_eV": {"r²SCAN+rVV10": 5.33, "HSE06+rVV10": 5.4, "rev-vdW-DF2": 5.15, "RPBE": 5.25}, "barrier_from_below_eV": {"r²SCAN+rVV10": 5.23, "HSE06+rVV10": 5.27, "rev-vdW-DF2": 5.08, "RPBE": 5.13}, "binding_energy_eV": {"r²SCAN+rVV10": 2.49, "HSE06+rVV10": 2.55, "rev-vdW-DF2": 2.33, "RPBE": 2.08}, "top_over_the_free_atom_eV": {"r²SCAN+rVV10": 2.84, "HSE06+rVV10": 2.85, "rev-vdW-DF2": 2.82, "RPBE": 3.16}, "deepest_minimum_over_the_solid_metal_eV": {"r²SCAN+rVV10": -0.87}, "top_over_the_solid_metal_eV": {"r²SCAN+rVV10": 4.46}, "deepest_minimum_over_an_adatom_on_the_perfect_sheet_eV": {"r²SCAN+rVV10": -1.05, "HSE06+rVV10": -1.13, "rev-vdW-DF2": -1.04, "RPBE": -1.14}, "top_over_an_adatom_on_the_perfect_sheet_eV": {"r²SCAN+rVV10": 4.28, "HSE06+rVV10": 4.28, "rev-vdW-DF2": 4.11, "RPBE": 4.11}}, "agreement": {"barrier_from_above": "The 4 functionals span 0.25 eV (5% of r²SCAN+rVV10's value), and agree on the sign.", "binding_energy": "The 4 functionals span 0.47 eV (19% of r²SCAN+rVV10's value), and agree on the sign.", "top_over_the_free_atom": "The 4 functionals span 0.34 eV (12% of r²SCAN+rVV10's value), and agree on the sign."}, "rates": {"about": "log₁₀ of the passages a second of an atom at the upper landing, by Arrhenius's law with an assumed, and not calculated, attempt frequency of 10¹³ per second. It leaves out getting away on the far side, and the atom's leaving by easier ways.", "at_100_C": {"r²SCAN+rVV10": -59.0, "HSE06+rVV10": -59.9, "rev-vdW-DF2": -56.6, "RPBE": -57.9, "spread_in_decades": 3.4}, "at_400_C": {"r²SCAN+rVV10": -26.9, "HSE06+rVV10": -27.4, "rev-vdW-DF2": -25.6, "RPBE": -26.3, "spread_in_decades": 1.9}}, "landing_from_above": {"height_A": 2.43, "nearest_neighbours_A": {"S": [2.63, 2.64], "W": [2.89, 2.93]}, "guest_hirshfeld_moment_muB": 0.01, "guest_bader_charge_e": 0.91, "largest_move_of_a_sheet_atom_A": 0.09, "cell_moment_muB": {"r²SCAN+rVV10": 1.0, "HSE06+rVV10": 1.0, "rev-vdW-DF2": 1.0, "RPBE": 1.0}, "highest_filled_and_lowest_empty_level_from_the_upper_vacuum_eV": {"r²SCAN+rVV10": [-4.75, -4.27], "HSE06+rVV10": [-5.01, -4.11]}}, "landing_from_below": {"height_A": -3.07, "nearest_neighbours_A": {"S": [2.37, 2.37, 2.4], "W": [3.03]}, "guest_hirshfeld_moment_muB": 0.0, "guest_bader_charge_e": 0.91, "largest_move_of_a_sheet_atom_A": 0.08, "cell_moment_muB": {"r²SCAN+rVV10": 1.0, "HSE06+rVV10": 1.0, "rev-vdW-DF2": 1.0, "RPBE": 1.0}, "highest_filled_and_lowest_empty_level_from_the_upper_vacuum_eV": {"r²SCAN+rVV10": [-4.99, -4.62], "HSE06+rVV10": [-5.23, -4.47]}}, "top_of_the_path": {"height_A": -0.4, "nearest_neighbours_A": {"S": [2.1, 2.18], "W": [2.28, 2.35, 2.76, 2.77]}, "guest_hirshfeld_moment_muB": 0.03, "guest_bader_charge_e": 0.8, "sheet_bonds_opened": ["S–W from 2.37 to 3.98 Å"], "largest_move_of_a_sheet_atom_A": 1.19, "cell_moment_muB": {"r²SCAN+rVV10": 1.0, "HSE06+rVV10": 1.0, "rev-vdW-DF2": 1.0, "RPBE": 1.0}, "highest_filled_and_lowest_empty_level_from_the_upper_vacuum_eV": {"r²SCAN+rVV10": [-5.73, -5.26], "HSE06+rVV10": [-5.98, -5.12]}, "energy_of_bending_the_sheet_alone_eV": 4.67}, "path": {"about": "From above to below, in r²SCAN+rVV10, without the finer mesh. Energies count from the landing from above, and the images' include the smearing's entropy.", "steps": [{"minimum_eV": 0.0, "height_A": 2.43, "nearest_neighbours_A": {"S": [2.63, 2.64], "W": [2.89, 2.93]}}, {"hop": "climbed", "top_eV": 5.29, "images_height_A": [2.43, 2.33, 1.34, 0.6, -0.4, -1.18, -2.14, -2.72, -3.07], "images_eV": [0.0, 0.04, 2.53, 4.82, 5.29, 4.71, 3.2, 1.2, 0.1], "images_cell_moment_muB": [1.0, 1.0, 1.0, 1.0, 1.0, 1.0, 1.0, 1.0, 1.0]}, {"minimum_eV": 0.1, "height_A": -3.07, "nearest_neighbours_A": {"S": [2.37, 2.37, 2.4], "W": [3.03]}}], "crosses_this_far_from_the_axis_A": 1.5, "higher_paths_tops_eV": [5.36, 5.41]}, "structures": {"about": "Cartesian positions in Å, from r²SCAN+rVV10, of the guest and of 24 of the sheet's atoms about its way.", "cell": [[14.265, 8.236, 0.0], [-14.265, 8.236, 0.0], [0.0, 0.0, 17.0]], "empty": ["W 2.26 -0.50 -0.12", "S 3.82 -1.36 1.51", "S 3.96 -1.36 -1.60", "S -3.84 1.38 1.53", "S -3.96 1.39 -1.59", "W -0.72 -0.42 -0.20", "S 0.77 -1.39 -1.75", "W -2.30 2.25 -0.09", "S -0.82 1.36 -1.75", "S -2.33 4.03 1.52", "S -2.40 4.11 -1.60", "W 0.70 2.21 -0.12", "S 2.15 1.24 1.50", "S 2.37 1.37 -1.62", "W -0.79 5.00 -0.03", "S 0.73 3.99 1.51", "S 0.80 4.10 -1.60", "W -2.32 -3.15 -0.02", "S -0.73 -4.01 1.53", "S -0.77 -4.12 -1.59", "W 0.80 -3.12 -0.10", "W -3.89 -0.43 -0.02", "S -2.17 -1.25 1.49", "S -2.35 -1.36 -1.65"], "landing_from_above": ["Li -0.85 2.00 2.30", "W 2.29 -0.51 -0.13", "S 3.84 -1.37 1.51", "S 3.97 -1.37 -1.61", "S -3.86 1.38 1.52", "S -4.00 1.37 -1.62", "W -0.71 -0.40 -0.18", "S 0.77 -1.38 -1.74", "W -2.37 2.28 -0.15", "S -0.83 1.38 -1.75", "S -2.34 4.04 1.52", "S -2.40 4.16 -1.62", "W 0.75 2.16 -0.16", "S 2.19 1.22 1.51", "S 2.41 1.35 -1.65", "W -0.80 5.00 -0.04", "S 0.73 3.96 1.50", "S 0.80 4.11 -1.60", "W -2.31 -3.14 0.00", "S -0.72 -4.01 1.54", "S -0.77 -4.11 -1.57", "W 0.81 -3.11 -0.08", "W -3.90 -0.43 -0.02", "S -2.16 -1.24 1.50", "S -2.35 -1.35 -1.63"], "landing_from_below": ["Li -0.81 -0.47 -3.21", "W 2.30 -0.44 -0.16", "S 3.82 -1.34 1.50", "S 3.98 -1.36 -1.61", "S -3.85 1.37 1.54", "S -3.97 1.39 -1.59", "W -0.76 -0.44 -0.18", "S 0.80 -1.38 -1.74", "W -2.32 2.22 -0.10", "S -0.80 1.38 -1.74", "S -2.32 4.01 1.52", "S -2.40 4.11 -1.59", "W 0.77 2.21 -0.16", "S 2.19 1.27 1.50", "S 2.41 1.39 -1.67", "W -0.79 4.99 -0.03", "S 0.75 3.98 1.50", "S 0.81 4.12 -1.61", "W -2.33 -3.17 -0.02", "S -0.74 -4.02 1.54", "S -0.78 -4.14 -1.59", "W 0.76 -3.12 -0.10", "W -3.91 -0.44 -0.02", "S -2.19 -1.27 1.50", "S -2.38 -1.38 -1.65"], "top_of_the_path": ["Li -1.38 0.47 -0.43", "W 2.29 -0.51 -0.14", "S 3.81 -1.38 1.50", "S 3.97 -1.39 -1.62", "S -3.75 1.48 1.44", "S -3.99 1.37 -1.62", "W -0.22 -1.28 0.45", "S 0.80 -1.54 -1.66", "W -2.39 2.59 -0.29", "S -0.90 1.80 -1.98", "S -2.35 4.17 1.47", "S -2.47 4.40 -1.73", "W 0.62 2.36 -0.23", "S 2.05 1.30 1.44", "S 2.30 1.37 -1.65", "W -0.81 5.11 -0.10", "S 0.67 4.05 1.46", "S 0.82 4.23 -1.66", "W -2.36 -3.25 0.08", "S -0.70 -4.08 1.58", "S -0.84 -4.22 -1.60", "W 0.89 -3.39 -0.16", "W -3.94 -0.45 0.04", "S -2.29 -1.34 1.69", "S -2.16 -1.36 -1.33"]}, "run_times": ["relaxation with r²SCAN+rVV10 in our DFT code (3 atoms): 5 s on 8 vCPUs (AMD EPYC).", "starting structures, relaxed by the learned potential PET-MAD-S 1.6 (79 atoms): 59 s on 4 vCPUs (AMD EPYC).", "r²SCAN+rVV10 relaxations in our DFT code, with searches for lower electronic states, 32 runs (79 to 80 atoms): 67 to 489 s each on 16 vCPUs (AMD EPYC, Intel Xeon).", "a search for resting places and paths, by the learned potential PET-MAD-S 1.6 (80 atoms): 1,046 s on 8 vCPUs (Intel Xeon).", "r²SCAN+rVV10 climbing elastic band in our DFT code, with a search for lower electronic states at its top, 3 runs (80 atoms): 641 to 2,929 s each on 16 vCPUs (AMD EPYC, Intel Xeon).", "single points in our DFT code, with searches for lower electronic states, by r²SCAN+rVV10, rev-vdW-DF2, RPBE, 6 runs (1 to 80 atoms): 42 to 729 s each on 16 vCPUs (AMD EPYC, Intel Xeon 6975P-C).", "HSE06+rVV10 single point in our DFT code, started from r²SCAN+rVV10's, with searches for lower electronic states, 2 runs (80 atoms): 368 to 1,410 s each on 16 vCPUs (AMD EPYC, Intel Xeon).", "HSE06+rVV10 single point in our DFT code, started from r²SCAN+rVV10's, with searches for lower electronic states (80 atoms): 31 s on one H100.", "single points in our DFT code, with searches for lower electronic states, by r²SCAN+rVV10 (79 atoms): 666 s on 16 vCPUs (Intel Xeon).", "HSE06+rVV10 single point in our DFT code, started from r²SCAN+rVV10's, with searches for lower electronic states, 2 runs (1 to 79 atoms): 14 to 23 s each on one H200.", "r²SCAN+rVV10 relaxation of the solid metal in our DFT code (1 atoms): 13 s on 8 vCPUs (AMD EPYC)."]}